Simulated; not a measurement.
{"defect": "interstitial O", "stack": "amorphous HfO₂ between Pt(111) electrodes", "series": ["Interstitial O, in a stack of amorphous HfO₂ between Pt(111) electrodes, by its depth", "Interstitials in the middle of the oxide, in a stack of amorphous HfO₂ between Pt(111) electrodes, by the element", "Interstitial O in the middle of the oxide, for amorphous HfO₂ between electrodes, by the electrode"], "model": "The clean cell has 213 atoms and an area of 101 Å², with sides of 10.0 and 10.0 Å. It repeats the electrode and the oxide with no vacuum, so it's a shorted capacitor with two interfaces, whose outer planes of metal are 19.1 Å apart. The electrode is 5 atomic planes of fcc Pt(111). It has r²SCAN's lattice. The oxide has its exact formula, with no further oxygen for the electrode. So thin a glass lies partly in layers along the electrodes. The learned potential PET-MAD melted the oxide and cooled it over 19 ps to its bulk's density, with springs that kept the electrode whole and the layers from mixing. r²SCAN took the lowest of 3 such stacks, tried 28 local disturbances on it (none of the last round lowered it by over 0.06 eV), and relaxed its atoms and period. It is one model, and a real interface has many structures. A barrier comes from a straight line through the oxide's inner potentials, extended towards the metal, though in a glass they can bend. ", "method": "Plane-wave PAW DFT, with waves that fade out about a cutoff of 510 eV and end at 561, a shifted 2×2×1 k-mesh and 0.2 eV of Gaussian smearing, extrapolated to none. The meta-GGA r²SCAN and the screened hybrid HSE06 each relaxed all the atoms, and the meta-GGA LAK is a single point on r²SCAN's structures. Each functional's last run had a search for lower electronic states, and a free spin unless a note says otherwise. A hybrid gives the oxide the widest gap of these, and is the least suited to the metal. The learned potential PET-MAD relaxed 28 starts at this site. r²SCAN relaxed 3 of the resulting forms, and then the lowest with its ions moved as for a higher and a lower charge. HSE06 began from r²SCAN's lowest, from any near rival of another charge, and with those moves if a level lay near the Fermi level. Before r²SCAN's lowest form was chosen, another learned potential relaxed 64 distortions of the best so far, and r²SCAN relaxed 2 of the new forms that it gave. The lattice is the clean stack's. Every formation energy includes r²SCAN's step to a 4×4×1 mesh, which is −0.00 eV. The oxide's band edges are its bulk's in the same functional, lined up by the potential at its inner atoms. A glass's lie in the tails of its bands. The cell is neutral, so any charge on the defect comes from the electrodes, whose Fermi level sets it. Every value is for this cell's 9.9 × 10¹³ defects per cm², with no correction to a lone defect. Inside the oxide that density favours smaller charges, lowers a positive defect's levels and raises a negative one's. No value has vibrations or temperature.", "known_errors": "Against 10 measured barriers for electrons, in stacks with stoichiometric interfaces, HSE06 was 1.34 eV off on average (42% of their size), mostly too low. That failed our check, as it did no better between like cases than predicting no change. Against 8 measured barriers for electrons, in stacks with oxidised interfaces, HSE06 was 0.80 eV off on average (25% of their size), mostly too low. That failed our check, as it did no better between like cases than predicting no change. A defect's shift of the barrier had the measured sign in 9 of 9 cases in HSE06, as a median over sites, though 7 of those medians were under 0.1 eV. No formation energy or size of a shift was checked. Where this model's barriers differ from a real gate's, a defect inside the oxide can take another charge there, and its energy differs by about its charge times that. In r²SCAN, doubling the cell's area (at one k-point) lowered the formation energies of charged defects inside the oxide by 0.07 to 0.21 eV in HfO₂ (four cases, averaging 3.5% of their mean size) and by 0.4 to 0.5 eV in SiO₂ (three, 23%). It moved two in amorphous Al₂O₃ by −0.1 and +0.7 eV, the second of which had rebuilt the small cell's glass, and two at an interface by up to 0.06 eV. A harder search, from other random starts, agreed within 0.02 eV in 22 of 23 sampled cases, and lowered one O vacancy in a glass by 1.4 eV (23%). Both used only PET-MAD. Further starts from another learned potential lowered 5 of 50 cases by over 0.1 eV, by a median of 0.4 eV (19%) and up to 4.8, and the method says whether this case had those. No search annealed, so a lower form can still be missed, above all in a glass.", "notes": ["In r²SCAN O135 has left its site, 6.0 Å from the electrode's outer plane at interface 2, in the amorphous HfO₂, for a place 1.8 Å away and 4.3 Å from the electrode's outer plane at interface 2, in the amorphous HfO₂. So the values are of the defect together with that rearrangement.", "In HSE06 and r²SCAN the bonding also changed over 5 Å from the defect (8 bonds), which is particular to this model, and the bands' shifts include that dipole. Atoms there moved by up to 1.8 Å, so in another cell the energy could differ by half an eV or more.", "With a free spin HSE06 makes a false magnet of this electrode (0.46 μB on its average atom), so its values here have no spin.", "With a free spin LAK makes a false magnet of this electrode (0.43 μB on its average atom), so its values here have no spin.", "Only places within 3 to 4 Å of one void were tried, and in a glass a search from 1 Å away has ended half an eV apart."], "conventions": "A formation energy exchanges atoms with O₂ molecules. Edges and peaks count from the Fermi level, and the near atoms' places from the defect, with z rising through the oxide from interface 1 to 2. The barrier runs from the Fermi level to the oxide's conduction edge, and HSE06's is for its own relaxed stack. The bands' shift fades towards a far electrode because the two are shorted. A peak is one in the density of Kohn–Sham states on the oxide's atoms near the defect, between −5 and +2.8 eV, and isn't a charge transition level. An orbital of both spins that lay wholly on those atoms would count as two states. The defect's charge state counts from the clean site, and is inferred from the count of electrons, the spin and the electrode's gain of Bader electrons, where those agree. Other charge states are given if they were found within 0.7 eV in r²SCAN, or 0.35 in HSE06. The electrode's gain is a tenth to four fifths of the charge, since the oxide's polarisation offsets part of it, and its outer layer can take part.", "formation_energy_eV": {"HSE06": -0.49, "LAK": -0.43, "r²SCAN": -0.8}, "inferred_charge_state": {"HSE06": "−2", "LAK": "−2", "r²SCAN": "−2"}, "electron_barrier_of_the_clean_interface_eV": {"HSE06": 3.3, "LAK": 2.94, "r²SCAN": 2.88}, "agreement_of_the_functionals": {"formation_energy": "the same sign in all, with a spread of 0.37 eV, or 65% of its mean size"}, "relaxed_structure": {"HSE06": {"bonds_angstrom": {"O214": {"Hf132": 2.04, "Hf183": 2.08, "Hf196": 2.18}}, "new_bonds_between_host_atoms_angstrom": {"Pt11–O107": 2.0, "Pt12–O203": 2.08, "Hf85–O94": 2.24, "Hf105–O133": 1.98, "O109–Hf140": 2.46, "Hf125–O135": 2.19}, "broken_bonds_angstrom": {"O90–Hf183": 3.1, "O107–Hf126": 3.1, "O111–Hf175": 3.12, "Hf132–O133": 4.05, "O135–Hf196": 4.03}, "largest_move_of_a_host_atom_angstrom": {"within 5 Å": 1.95, "beyond": 1.85}, "near_atoms_angstrom": {"O214": [0.0, 0.0, 0.0], "Hf132": [-0.79, -1.11, -1.52], "Hf183": [-1.2, 1.22, 1.19], "Hf196": [1.15, -1.38, 1.24], "O133": [-0.1, -0.26, 2.38], "O170": [0.22, -2.54, -0.17], "O121": [0.44, 0.11, -2.63], "O90": [-1.82, 0.77, -1.81], "O83": [-0.56, 2.81, -0.17], "O108": [2.87, -0.69, 0.51], "O206": [0.39, 2.14, 2.13], "Hf104": [-0.1, 2.08, -2.23], "O122": [-2.41, -1.91, -0.29], "O176": [1.63, 2.49, -1.11], "O119": [-2.58, -0.13, 2.23], "Hf169": [1.49, 3.14, 0.81], "O188": [0.2, -2.8, 2.5]}}, "r²SCAN": {"bonds_angstrom": {"O214": {"Hf132": 2.05, "Hf183": 2.09, "Hf196": 2.19}}, "new_bonds_between_host_atoms_angstrom": {"Pt11–O107": 2.03, "Pt12–O203": 2.18, "Hf85–O94": 2.26, "Hf105–O133": 1.98, "O109–Hf140": 2.49, "Hf125–O135": 2.19}, "broken_bonds_angstrom": {"O90–Hf183": 3.07, "O94–Hf151": 3.34, "O107–Hf126": 3.07, "O111–Hf175": 3.02, "Hf132–O133": 4.04, "O135–Hf196": 4.03}, "largest_move_of_a_host_atom_angstrom": {"within 5 Å": 1.94, "beyond": 1.82}}}, "other_minima_without_the_electronic_search": {"r²SCAN": [{"eV_higher": 0.53, "bonded_to": "three Hf"}, {"eV_higher": 0.56, "bonded_to": "three Hf"}, {"eV_higher": 0.86, "bonded_to": "three Hf"}, {"eV_higher": 1.37, "bonded_to": "three Hf"}, {"eV_higher": 1.76, "bonded_to": "two Hf and one O"}]}, "electrons": {"HSE06": {"oxide_edges_nearest_the_defect_in_the_clean_stack_eV": {"valence": -2.35, "conduction": 3.21}, "those_edges_as_the_layer_of_defects_shifts_them_eV": {"valence": -2.24, "conduction": 3.32}, "peaks_that_it_adds_in_that_gap": "none found", "bader_electrons_gained_by_the_electrode": -0.91, "bader_charges": {"O214": -1.38, "Hf132": 2.78, "Hf183": 2.78, "Hf196": 2.73}, "their_changes_from_the_clean_stack": {"Hf132": -0.01, "Hf183": 0.01, "Hf196": -0.02}, "shift_of_the_oxide's_bands_eV_by_distance_from_that_interface": {"4 Å": 0.06, "6 Å": 0.18, "10 Å": 0.13, "13 Å": 0.14, "15 Å": 0.08}}, "LAK": {"oxide_edges_nearest_the_defect_in_the_clean_stack_eV": {"valence": -1.72, "conduction": 2.86}, "those_edges_as_the_layer_of_defects_shifts_them_eV": {"valence": -1.63, "conduction": 2.96}, "peaks_that_it_adds_in_that_gap": "none found", "bader_electrons_gained_by_the_electrode": -0.92, "bader_charges": {"O214": -1.38, "Hf132": 2.78, "Hf183": 2.78, "Hf196": 2.74}, "their_changes_from_the_clean_stack": {"Hf132": -0.01, "Hf183": 0.01, "Hf196": -0.02}, "shift_of_the_oxide's_bands_eV_by_distance_from_that_interface": {"4 Å": 0.08, "6 Å": 0.18, "10 Å": 0.12, "13 Å": 0.13, "15 Å": 0.07}}, "r²SCAN": {"oxide_edges_nearest_the_defect_in_the_clean_stack_eV": {"valence": -1.65, "conduction": 2.79}, "those_edges_as_the_layer_of_defects_shifts_them_eV": {"valence": -1.56, "conduction": 2.89}, "peaks_that_it_adds_in_that_gap": "none found", "bader_electrons_gained_by_the_electrode": -0.9, "bader_charges": {"O214": -1.35, "Hf132": 2.73, "Hf183": 2.73, "Hf196": 2.69}, "their_changes_from_the_clean_stack": {"Hf132": 0.0, "Hf183": 0.01, "Hf196": -0.02}, "spin_on_the_near_atoms_muB": 0.0, "shift_of_the_oxide's_bands_eV_by_distance_from_that_interface": {"4 Å": 0.06, "6 Å": 0.17, "10 Å": 0.11, "13 Å": 0.13, "15 Å": 0.07}}}, "run_times": ["search of the defect's forms with the learned potential PET-MAD (214 atoms): 291 s on 16 vCPUs (Intel Xeon).", "relaxation with r²SCAN, 2 runs (213 atoms): 173 to 2,619 s each on 16 vCPUs (AMD EPYC, Intel Xeon).", "single point with r²SCAN, 4 runs (213 to 214 atoms): 204 to 1,758 s each on 32 vCPUs (AMD EPYC, AMD EPYC 9755, Intel Xeon).", "relaxation with r²SCAN, 7 runs (214 atoms): 421 to 1,436 s each on 32 vCPUs (AMD EPYC, AMD EPYC 9755).", "relaxations with a learned potential, and not DFT (214 atoms): 13 s on one shared H100.", "single point with HSE06, 3 runs (213 atoms): 67 to 437 s each on one H200.", "relaxation with HSE06 (213 atoms): 41 s on one H200.", "relaxation with HSE06, 2 runs (213 to 214 atoms): 1,753 to 2,460 s each on 32 vCPUs (AMD EPYC, AMD EPYC 9755).", "single point with HSE06 (214 atoms): 2,616 s on 32 vCPUs (Intel Xeon).", "single point with LAK (213 atoms): 2,250 s on 32 vCPUs (AMD EPYC).", "single point with LAK, 2 runs (213 to 214 atoms): 518 to 586 s each on 16 vCPUs (AMD EPYC)."]}